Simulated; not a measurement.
{"formula": "Ca2Ni12Cu5", "space_group": "R-3m", "property": "electric field gradients and quadrupole couplings", "method": {"name": "r²SCAN", "program": "our DFT code", "known_error": "In our tests on 74 crystals, none a known magnet or with a U, 83 quadrupole couplings lay typically 10% from the measured ones, but small ones can be far off, and in four salts with nearly degenerate d orbitals Fe's Mössbauer splittings were mostly 1.6 to 3 times too large."}, "notes": ["The gradients are for atoms at rest. Vzz is the tensor's principal value of largest size. A coupling is the size of eQVzz/h, for the isotope's tabulated quadrupole moment Q (Stone, IAEA, INDC(NDS)-0833, 2021). A site's number counts its element's sites in the structure's order.", "The gradients are those of the magnetic state, whose order, uneven filling of the orbitals or slight distortion can give a site a gradient or an asymmetry that the structure's symmetry forbids. Where it makes a site's atoms differ, the largest is given. An NQR line leaves out the hyperfine field of that order, which would split it.", "The remaining notes are on the crystal's structure and ground state.", "r²SCAN can give a metal moments that are too large, or that the real one lacks, and can choose the wrong order."], "caution": "Some of these results are doubtful; see the notes after them.", "structure": {"cell": {"a": 8.307, "c": 12.022}, "sites": [["Ca", "6c", 0, 0, 0.343], ["Ni", "18f", 0.2919, 0, 0], ["Ni", "18h", 0.1651, 0.8349, 0.489], ["Cu", "6c", 0, 0, 0.0979], ["Cu", "9d", 0.5, 0, 0.5]], "relaxed_in": "r²SCAN", "starting_structure": "a calculated one from the Alexandria database"}, "values": {"sites": {"Ca": {"Vzz_1e21_V_per_m2": 1.61, "asymmetry": 0.0, "isotope": "43Ca", "quadrupole_coupling_size_MHz": 1.58, "highest_NQR_line_MHz": 0.339}, "Ni1": {"Vzz_1e21_V_per_m2": -1.85, "asymmetry": 0.89, "isotope": "61Ni", "quadrupole_coupling_size_MHz": 7.23, "highest_NQR_line_MHz": 4.06}, "Ni2": {"Vzz_1e21_V_per_m2": 1.14, "asymmetry": 0.03, "isotope": "61Ni", "quadrupole_coupling_size_MHz": 4.47, "highest_NQR_line_MHz": 2.23}, "Cu1": {"Vzz_1e21_V_per_m2": 2.14, "asymmetry": 0.0, "Vzz_axis": "along c (towards a neighbouring Cu)", "isotope": "63Cu", "quadrupole_coupling_size_MHz": 11.4, "highest_NQR_line_MHz": 5.7}, "Cu2": {"Vzz_1e21_V_per_m2": 2.75, "asymmetry": 0.46, "Vzz_axis": "at 77° to its shortest bond (to Ni)", "isotope": "63Cu", "quadrupole_coupling_size_MHz": 14.7, "highest_NQR_line_MHz": 7.59}}}, "ground_state": {"method": "r²SCAN", "program": "our DFT code", "energy_above_hull_meV_per_atom": 59, "magnetic_order": "ferromagnetic"}, "notes_on_the_results": {"notes": ["By Löwdin's projections, Cu1's d orbitals hold 9.79 electrons, and dxy + dx²−y² − (dxz + dyz)/2 − dz² is −0.02, with z along the axis of Vzz; Cu2's d orbitals hold 9.73 electrons, and dxy + dx²−y² − (dxz + dyz)/2 − dz² is −0.04, with z along the axis of Vzz. These counts move charge from anions to cations, so they compare only between sites with like neighbours, and to about 0.03 electron. A positive imbalance makes Vzz more positive, but uneven p orbitals, which aren't counted, often outweigh it.", "The gradient at Ni1 and Ni2 is less sure than the known error says. In our repeats of gradients over 0.3 × 10²¹ V/m² that passed our other checks, our DFT code's and VASP's sizes differed by over a quarter at 17 of 48 sites of Ni and 12 of 44 of Ir, against 4% of all others.", "At Ca, Ni1 and Ni2, a coarser mesh of k-points may change the gradient by up to a quarter, or by 0.04 × 10²¹ V/m² where it is small.", "Where the asymmetry is near 1, Vzz's sign and axis say little."]}, "run_times": {"this_property": ["Our DFT code, r²SCAN single point with electric field gradients, 2 runs (19 atoms, spin-polarised): 2.9 min (400 k-points) and 3.7 min (864 k-points) on 16 vCPUs (Intel Xeon).", "Our DFT code, r²SCAN single point (19 atoms, 400 k-points, spin-polarised): 1.7 min on 16 vCPUs (Intel Xeon).", "Together these used 2.2 vCPU-hours."]}}